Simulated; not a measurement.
{"formula": "MgFe2B4", "space_group": "Immm", "property": "optical response and colour of a metal", "method": {"name": "r²SCAN", "program": "dft", "known_error": "In our tests on 21 metals, its reflectance near 633 nm missed the measured one by 4 percentage points in the median, but by 19 to 28 in copper, TiN and AuAl₂, and in an earlier test by 38 in VN."}, "notes": ["The spectrum is that of independent particles, without local fields or spin–orbit coupling. The free electrons' damping isn't calculated, but taken as 0.1 eV. The transitions between bands are smeared by 0.1 eV, and their lifetimes, which would smooth peaks and dips, are left out.", "A reflectance is a flat surface's at normal incidence, and the colour is that of its mirror reflection in daylight. They and ε are means over polarisations. The film is free-standing and has that mean ε, and the sunlight is AM1.5G. The sphere is far smaller than the wavelength, and a value for a range is a mean over photon energy.", "These are the figures of the magnetic order that is given, and can change much with that order. The plasma energy and colour can be far off if the moments are false.", "The lowest plasmon is taken as the first energy at which ε₁ rises through zero with an ε₂ under 2, or under 5 if that zero is sharp. The strongest peak of energy loss can lie far higher. Over 8 eV ε₁ often grazes zero, so the plasmon can be many eV wide, and another zero could have counted. Its energy hasn't been tested against measurement.", "The remaining notes are on the crystal's structure and ground state.", "r²SCAN puts the magnetic metals Cr, Fe and Co too low in energy beside many of their compounds, so one that has been made can seem unstable, most of all where that element is among its competing phases.", "r²SCAN can give a metal moments that are too large, or that the real one lacks, and can choose the wrong order."], "values": {"unscreened_plasma_energy_of_free_electrons_eV": 2.57, "least_unscreened_plasma_energy_over_polarisations_eV": 1.22, "polarisation_of_plasmon_and_onset": "along a", "lowest_plasmon_eV": 22.89, "interband_onset_eV": null, "reflectance_percent": {"450 nm": 47, "550 nm": 52, "633 nm": 56, "650 nm": 56}, "permittivity_at_633_nm": {"ε1": 0.39, "ε2": 23}, "interband_ε2": {"0.5 eV": 35, "0.75 eV": 35, "1 eV": 31, "1.25 eV": 33, "1.5 eV": 31, "2 eV": 22, "3 eV": 12, "5 eV": 8.3}, "colour_CIELAB": {"L*": 78, "a*": 2, "b*": 6, "C*": 6}, "sunlight_absorbed_by_an_opaque_piece_percent": 45, "daylight_through_a_10_nm_film_percent": 25, "width_of_hyperbolic_range_eV": 0.0, "absorption_of_a_small_sphere_in_water_um2_per_um3": {"400 to 700 nm": 16, "700 to 1350 nm": 4.2}, "mean_interband_ε2_from_800_to_2500_nm": 34}, "structure": {"cell": {"a": 2.993, "b": 3.115, "c": 12.739}, "sites": [["Mg", "2a", 0, 0, 0], ["Fe", "4j", 0.5, 0, 0.1904], ["B", "4i", 0, 0, 0.4277], ["B", "4j", 0.5, 0, 0.3563]], "relaxed_in": "r²SCAN", "starting_structure": "a calculated one from the Alexandria database"}, "ground_state": {"method": "r²SCAN", "program": "dft", "energy_above_hull_meV_per_atom": 74, "magnetic_order": "antiferromagnetic"}, "notes_on_the_results": {"notes": ["The free electrons' plasma energy is 2.57 eV (3.2 along a, 2.8 along b and 1.2 along c). The plasmon is given for light polarised along a, where the crystal conducts best. That polarisation's ε₁ first rises through zero at 0.71 eV, but with an ε₂ of 40 that is too damped to count as a plasmon. The lowest zero that is sharp, or has little loss, is the plasmon at 22.89 eV.", "For light polarised along a, the ε₂ of the transitions between bands is already over 1 at 0.3 eV, the lowest energy that is looked at, so no onset is given. A clear window, in which it stays under 1 just above the plasmon, is looked for only where the plasmon lies under 5 eV.", "At 633 nm, by axis, ε is −2.1 + 18i along a, −3.4 + 23i along b and 6.6 + 28i along c. Depending on the polarisation, it reflects 54% along a, 59% along b and 56% along c, a contrast of 5 points.", "The absorption of a small sphere of it in water has no strong, clear peak between 0.5 and 5 eV, but rises to 55 μm² per μm³ by 5 eV. The sphere's plasmon needs ε₁ near −3.5 and a small ε₂.", "From 3.54 eV to 6.03 eV, ε₁ is negative for one polarisation and positive for another, and that is the widest of several such stretches. But to count as hyperbolic it has to be larger in size than ε₂ in both, and no such range is 0.05 eV wide. Within that stretch it comes nearest at 4.16 eV, where ε is 2.2 + 7.2i along a, −3.1 + 10i along b and 2.1 + 8.4i along c."]}, "run_times": {"this_property": ["r²SCAN single point with independent-particle optics (14 atoms, 768 k-points, 192-point k-mesh for the optics, 119 bands, k·p interpolation between the k-points, spin-polarised): 1.7 min on 16 vCPUs (Intel Xeon)."]}}